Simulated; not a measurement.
{"formula": "Fe6GeSi", "space_group": "P4/mmm", "property": "phonon spectrum", "method": {"name": "harmonic phonons by finite displacements in r²SCAN", "program": "The DFT code for the forces and phonopy 4.13 for the interpolation, with our own scripts for the force constants and sums", "known_error": "In our tests on crystals that r²SCAN makes magnetic metals, the highest optical frequency at Γ, without any longitudinal shift, was typically 4% from the measured one and at worst 19% (12 crystals), but it gave a stable ferromagnet (hcp Co) a large imaginary mode in two programs."}, "notes": ["The force constants are from frozen waves at 10 distinct wavevectors, on a superlattice that is at least 14 Å across.", "The electrons are smeared by 0.15 eV, which weakens any anomaly that comes from the Fermi surface.", "The sums over the modes are given whether or not the crystal survives to each temperature, and leave out anharmonicity, thermal expansion, the electrons' part and the spins' part.", "The k-points can move a metal's low modes far: in our tests a denser mesh raised one by half in one metal, and made a large imaginary one real in another.", "An instability that the Fermi surface causes between the calculated wavevectors could be missed, as could a weak one to a uniform strain.", "The Debye temperature is that of a Debye spectrum with the same mean frequency, and can lie far from the usual one, which rests on the sound waves.", "The dispersion's lines are in the reciprocal axes of the conventional cell, and run from Γ up to the wave that doubles the primitive cell. A point with * is interpolated, which is least sure for the lowest branches, and can make a real mode imaginary.", "The remaining notes are on the crystal's structure and ground state.", "r²SCAN puts the magnetic metals Cr, Fe and Co too low in energy beside many of their compounds, so one that has been made can seem unstable, most of all where that element is among its competing phases.", "r²SCAN can give a metal moments that are too large, or that the real one lacks, and can choose the wrong order."], "structure": {"cell": {"a": 3.635, "c": 7.249}, "sites": [["Fe", "1a", 0, 0, 0], ["Fe", "1b", 0, 0, 0.5], ["Fe", "4i", 0, 0.5, 0.255], ["Ge", "1c", 0.5, 0.5, 0], ["Si", "1d", 0.5, 0.5, 0.5]], "relaxed_in": "r²SCAN", "starting_structure": "a guess, made by putting other elements into another crystal's structure, and relaxing or resizing it with learned potentials"}, "values": {"has_imaginary_modes": false, "highest_frequency_cm-1": 353, "optical_frequencies_at_gamma_cm-1": [162, 162, 162, 162, 187, 198, 205, 228, 228, 229, 229, 236, 236, 261, 261, 273, 281, 281, 337, 337, 340], "frequencies_at_zone_boundary_cm-1": {"Z": [88, 88, 90, 90, 108, 117, 186, 192, 192, 214, 219, 227, 227, 237, 237, 245, 245, 255, 276, 295, 295, 329, 332, 332], "R": [115, 117, 132, 165, 167, 173, 173, 178, 184, 186, 200, 200, 235, 239, 245, 245, 250, 256, 257, 274, 277, 304, 317, 325], "X": [127, 142, 143, 151, 159, 160, 161, 185, 190, 206, 215, 224, 225, 226, 228, 230, 251, 258, 263, 275, 282, 305, 320, 328], "M": [129, 137, 137, 137, 141, 145, 156, 163, 163, 166, 195, 195, 214, 226, 226, 242, 262, 281, 281, 281, 308, 352, 353, 353], "A": [136, 137, 140, 140, 156, 156, 161, 169, 172, 172, 176, 196, 196, 203, 203, 221, 283, 295, 295, 296, 301, 348, 348, 349]}, "dispersion_cm-1": {"(ζ, 0, 0)": {"ζ = 0": [0, 0, 0, 162, 162, 162, 162, 187, 198, 205, 228, 228, 229, 229, 236, 236, 261, 261, 273, 281, 281, 337, 337, 340], "ζ = 1/8*": [45, 46, 61, 143, 157, 165, 166, 189, 198, 211, 223, 226, 227, 229, 235, 247, 253, 258, 277, 278, 280, 332, 333, 338], "ζ = 1/4*": [89, 90, 115, 122, 147, 172, 179, 180, 182, 219, 219, 220, 221, 235, 238, 247, 251, 263, 267, 275, 283, 323, 324, 334], "ζ = 3/8*": [118, 128, 129, 142, 157, 164, 167, 177, 198, 203, 211, 214, 222, 238, 238, 245, 253, 254, 261, 277, 280, 312, 319, 330], "ζ = 1/2": [127, 142, 143, 151, 159, 160, 161, 185, 190, 206, 215, 224, 225, 226, 228, 230, 251, 258, 263, 275, 282, 305, 320, 328]}, "(ζ, ζ, 0)": {"ζ = 0": [0, 0, 0, 162, 162, 162, 162, 187, 198, 205, 228, 228, 229, 229, 236, 236, 261, 261, 273, 281, 281, 337, 337, 340], "ζ = 1/8*": [37, 64, 99, 138, 158, 161, 162, 186, 194, 217, 221, 226, 228, 229, 232, 249, 252, 253, 272, 283, 284, 327, 333, 337], "ζ = 1/4": [71, 120, 133, 153, 157, 159, 172, 175, 180, 190, 202, 216, 223, 229, 229, 229, 257, 263, 282, 285, 291, 317, 334, 337], "ζ = 3/8*": [103, 137, 149, 150, 151, 153, 160, 163, 168, 177, 184, 202, 204, 227, 228, 247, 261, 270, 280, 281, 299, 341, 345, 348], "ζ = 1/2": [129, 137, 137, 137, 141, 145, 156, 163, 163, 166, 195, 195, 214, 226, 226, 242, 262, 281, 281, 281, 308, 352, 353, 353]}, "(0, 0, ζ)": {"ζ = 0": [0, 0, 0, 162, 162, 162, 162, 187, 198, 205, 228, 228, 229, 229, 236, 236, 261, 261, 273, 281, 281, 337, 337, 340], "ζ = 1/8*": [22, 22, 30, 147, 147, 175, 175, 179, 194, 205, 228, 228, 228, 235, 235, 237, 258, 258, 273, 283, 283, 336, 336, 339], "ζ = 1/4*": [44, 44, 59, 130, 130, 160, 184, 184, 190, 208, 225, 228, 228, 234, 234, 249, 253, 253, 272, 289, 289, 335, 335, 335], "ζ = 3/8*": [67, 67, 86, 110, 110, 137, 187, 190, 190, 212, 221, 227, 227, 235, 235, 247, 247, 254, 274, 293, 293, 331, 333, 333], "ζ = 1/2": [88, 88, 90, 90, 108, 117, 186, 192, 192, 214, 219, 227, 227, 237, 237, 245, 245, 255, 276, 295, 295, 329, 332, 332]}}, "density_of_states": {"bin_width_cm-1": 20, "percent_of_modes": [0, 0, 1, 1, 2, 4, 5, 8, 11, 10, 10, 12, 9, 7, 8, 2, 8, 2]}, "mean_frequency_cm-1": 217, "mean_frequency_by_element_cm-1": {"Fe": 211, "Ge": 183, "Si": 287}, "debye_temperature_of_the_mean_frequency_K": 417, "widest_gap_cm-1": 0, "zero_point_energy_meV_per_atom": 40.4, "vibrational_free_energy_meV_per_atom": {"50 K": 40, "100 K": 38, "200 K": 26, "298 K": 3, "600 K": -108, "1000 K": -315}, "vibrational_entropy_J_per_K_mol_atoms": {"50 K": 1.2, "100 K": 6.3, "200 K": 17.8, "298 K": 26.4, "600 K": 43.0, "1000 K": 55.5}, "isochoric_heat_capacity_J_per_K_mol_atoms": {"50 K": 3.4, "100 K": 12.1, "200 K": 20.2, "298 K": 22.6, "600 K": 24.3, "1000 K": 24.7}, "isochoric_specific_heat_at_298_K_J_per_g_K": 0.415, "mean_on_site_force_constant_N_per_m": {"Fe": 160, "Ge": 157, "Si": 143}, "rms_displacement_along_one_axis_at_298_K_Å": {"Fe": 0.07, "Ge": 0.069, "Si": 0.072}, "rms_displacement_along_one_axis_at_0_K_Å": {"Fe": 0.04, "Ge": 0.038, "Si": 0.048}, "rms_displacement_by_axis_at_298_K_Å": {"Fe": {"c": 0.07, "perpendicular to c": 0.07}, "Ge": {"c": 0.069, "perpendicular to c": 0.068}, "Si": {"c": 0.071, "perpendicular to c": 0.072}}}, "ground_state": {"method": "r²SCAN", "program": "dft", "energy_above_hull_meV_per_atom": 8, "magnetic_order": "ferromagnetic"}, "notes_on_the_results": {"notes": ["The zone's boundary is listed only where a wave doubles the cell. The softest mode there has 65% of its kinetic energy on Fe and 35% on Ge, and moves the atoms mostly perpendicular to c. Ge moves furthest.", "The spectrum has no gap wider than 6 cm⁻¹.", "The forces are those of its calculated ferromagnetic order at 0 K."]}, "run_times": {"this_property": ["r²SCAN single point (8 atoms, 1,024 k-points, spin-polarised): 78 s on 4 vCPUs (Intel Xeon).", "r²SCAN single point, 49 runs (spin-polarised): from 26 s (8 atoms, 1,024 k-points) to 11 min (32 atoms, 256 k-points) on 16 vCPUs, summing to 2.4 h.", "phonopy, phonon spectrum and thermal properties from given force constants (8 atoms): 1 s on 4 vCPUs (Intel Xeon).", "phonopy, phonon density of states from given force constants (8 atoms): 2 s on 4 vCPUs (Intel Xeon).", "phonopy, phonon dispersion from given force constants (8 atoms): 2 s on 4 vCPUs (Intel Xeon).", "Together these used 38 vCPU-hours."]}}